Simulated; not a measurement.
{"formula": "RbNpGeO5", "space_group": "C2/c", "property": "effective masses", "method": {"name": "r²SCAN without spin–orbit coupling or phonons, as the bare bands' conductivity masses, averaged over each edge's carriers at 300 K", "program": "The DFT code and BoltzTraP2 26.3.1"}, "notes": ["A carrier's mass is the harmonic mean over directions.", "The distance to the next band is the least at one k-point, among the states within 0.1 eV of the edge.", "The masses are averaged over magnetic domains.", "The moments are held in their order, which a real crystal may have lost at 300 K. Another order, even of nearly the same energy, can halve or double a heavy mass.", "Values are capped at 50 mₑ. A heavier mass is only rough, and the interpolation's noise can make it far too light.", "In reality an actinide's 5f bands are much changed by spin–orbit coupling and by correlation, which are left out, so the figures for any edge that is made of them are only a rough guide.", "The remaining notes are on the crystal's structure and ground state.", "A partly filled 5f shell has several states in r²SCAN, and a calculation can end in one that is up to 0.1 eV per atom above the lowest, with another gap and another ranking of the magnetic orders.", "The ground state's moments on neptunium are the spins alone, without the orbital moments that spin–orbit coupling brings. The real moments on neptunium, and their order, may be quite different, or they may vanish.", "r²SCAN puts the filled 5f levels of neptunium too high and the empty ones too low, so the real gap may be much wider than r²SCAN's, as it was by 1.5 to 2 eV in our tests of three dioxides.", "With spin–orbit coupling a gap in r²SCAN is usually too narrow, so it needn't be nearer the real one than the gap without.", "r²SCAN can choose the wrong magnetic order, or give one to a crystal that really has none."], "caution": "Some of these results are doubtful; see the notes after them.", "values": {"electron_mass_mₑ": 6.6, "electron_masses_by_direction_mₑ": {"at 8° from c": 4.2, "at 8° from the normal to the bc plane": 6.4, "along b": 18}, "electron_density_of_states_mass_mₑ": 5.3, "effective_density_of_conduction_states_at_300_K_per_cm3": 3.1e+20, "distance_to_the_next_conduction_band_of_its_spin_eV": 0.0, "hole_mass_mₑ": 23, "hole_masses_by_direction_mₑ": {"at 18° from the normal to the bc plane": 11, "along b": 40, "at 18° from c": "over 50"}, "hole_density_of_states_mass_mₑ": 14, "effective_density_of_valence_states_at_300_K_per_cm3": 1.3e+21, "distance_to_the_next_valence_band_of_its_spin_eV": 0.0}, "structure": {"cell": {"a": 7.384, "b": 9.846, "c": 7.928, "beta": 115.21}, "sites": [["Rb", "4e", 0, 0.3354, 0.25], ["Np", "4a", 0, 0, 0], ["Ge", "4e", 0, 0.6908, 0.25], ["O", "4e", 0, 0.0596, 0.25], ["O", "8f", 0.0825, 0.2051, 0.6149], ["O", "8f", 0.1964, 0.4176, 0.8937]], "relaxed_in": "r²SCAN", "starting_structure": "a calculated one from the Alexandria database"}, "ground_state": {"method": "r²SCAN", "program": "dft", "energy_above_hull_meV_per_atom": 65, "magnetic_order": "antiferromagnetic"}, "notes_on_the_results": {"notes": ["Holes: 11.4 mₑ at 18° from the normal to the bc plane, 39.9 along b and 67 at 18° from c, with a harmonic mean of 23.5. Their density-of-states mass, with all bands and valleys, is 13.9 mₑ. At the edge's own wavevector, the next band of its spin lies 0.13 eV lower. Among the states within 0.1 eV of the edge, that vertical distance falls to zero.", "HSE06 puts a band edge in another valley, so the masses may differ from these.", "The gap of these bands, 1.11 eV, is well under HSE06's, 3.25, so their edges may be other states than the real ones, or have other shapes.", "The magnetic cell is twice as large as the crystal's primitive cell. That folds the bands, so the next band can be the same one, brought from another wavevector.", "The remaining notes are on the crystal's structure and ground state.", "The ground state's band edges weren't searched for again with spin–orbit coupling, so its gap with that may be too wide."], "on_the_method": {"known_error": "We have no test on magnets or on bands as narrow as its electrons' and holes', whose masses depend strongly on the functional, and whose real carriers often hop as small polarons."}}, "run_times": {"this_property": ["r²SCAN single point with band energies, 5 runs (32 atoms, 90 k-points, spin-polarised): from 1.8 min (bands at 7 k-points) to 10 min (bands at 303 k-points) on 16 vCPUs, summing to 22 min.", "BoltzTraP2, band interpolation and Boltzmann transport (32 atoms, 20 bands, 331 irreducible k-points): 8 s on 4 vCPUs (AMD EPYC).", "Together these used 5.8 vCPU-hours."]}}